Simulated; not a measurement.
{"formula": "LaMnSbO", "space_group": "P4/nmm", "property": "magnetic ordering temperature, exchange couplings and magnons", "method": {"name": "r²SCAN linear response, with a classical Monte Carlo", "program": "The DFT code and UppASD 6.0.2", "known_error": "On insulators it came within a fifth of the measured ordering temperature for 10 of 16 in our first test, but within a quarter for only 3 of 11 in a second, where it gave 0.5 to 5 times the measured one."}, "notes": ["These values belong to the calculated collinear order, which may well not be the real one, and another order would have others.", "The spins are turned slightly, with all the electrons free to relax, and the energy is mapped on E = −Σ J e·e over pairs of unit vectors, so a positive J favours parallel spins.", "The response is on a k-mesh of 216 points, with 92 empty bands and a smearing of 0.05 eV.", "The model leaves out anisotropy, which can hold a collinear order against a small gain.", "The Curie–Weiss temperature is much rougher than an ordering temperature, and can have the wrong sign where couplings compete.", "A coupling's neighbours are the number of such pairs that an atom of its first site has, on average.", "With the same couplings, quantum spins S would have mean-field and Curie–Weiss temperatures (S + 1)/S times as large as these classical ones.", "For Cr, Mn, Fe and Ni, r²SCAN's couplings are about 1.1 to 1.7 times too strong (judging by Alaei et al., arXiv:2504.15764). Classical spins order too low, which partly hides that in the temperature.", "The values leave out spin–orbit coupling.", "The remaining notes are on the crystal's structure and ground state.", "r²SCAN can choose the wrong magnetic order, or give one to a crystal that really has none."], "caution": "Some of these results are doubtful; see the notes after them.", "structure": {"origin_choice": 2, "cell": {"a": 4.246, "c": 9.612}, "sites": [["La", "2c", 0.25, 0.25, 0.3811], ["Mn", "2a", 0.75, 0.25, 0], ["Sb", "2c", 0.25, 0.25, 0.8221], ["O", "2b", 0.75, 0.25, 0.5]], "relaxed_in": "r²SCAN", "starting_structure": "a calculated one from the Materials Project"}, "values": {"neel_temperature_K": null, "mean_field_temperature_K": null, "curie_weiss_temperature_K": -2070, "model_keeps_the_order": false, "magnon_bandwidth_meV": null, "mean_spins_with_what_they_induce_μB": {"Mn": 4.54}, "chief_couplings": [{"pair": "Mn–Mn", "distance_Å": 3.0, "neighbours": 4, "spins": "opposed", "J_meV": -90.3}, {"pair": "Mn–Mn", "distance_Å": 4.25, "neighbours": 4, "spins": "parallel", "J_meV": -46.2}, {"pair": "Mn–Mn", "distance_Å": 6.0, "neighbours": 4, "spins": "parallel", "J_meV": 3.5}, {"pair": "Mn–Mn", "distance_Å": 10.07, "neighbours": 8, "spins": "opposed", "J_meV": -0.07}]}, "measured": ["The measured magnetic order is antiferromagnetic, in a C-type pattern, at 1.5 K, by neutron diffraction, on a powder (Zhang et al., arXiv:1602.06993, 2016).", "The measured Néel temperature is 255 K, by neutron diffraction, on a powder (Zhang et al., arXiv:1602.06993, 2016).", "A real order can be non-collinear, or repeat over a longer distance than any of the few arrangements that are calculated."], "ground_state": {"method": "r²SCAN", "program": "dft", "energy_above_hull_meV_per_atom": 0, "magnetic_order": "antiferromagnetic"}, "notes_on_the_results": {"notes": ["In this calculation it is an insulator.", "All of one atom's couplings add up to: Mn +199 meV. In such a sum each counts as positive where it favours this order. The model fades them out between 7 and 14 Å, and each sum is of the faded ones, though the chief couplings are given whole. In the model, parallel spins lie 367 meV per spin above this order, with the structure held.", "Cooled in UppASD, the model ends in a spiral or canted state, 2.2 meV per spin below this order. That gain is 2.2% of the cooled state's energy. In that state the Mn–Mn pairs at 3.00 Å that are opposed in this order have a mean cosine of 0.00, and the Mn–Mn pairs at 4.25 Å that are parallel in this order have a mean cosine of −1.00.", "In a classical Monte Carlo (UppASD) the cooled state orders at 187 K, against 788 K in mean field. Since that state isn't the collinear order that was calculated, neither of its temperatures is given as a value. Couplings from small turns may not hold so far from the calculated order, so they suggest only that turning some spins would lower it. Its layers or chains are hardly coupled, or their couplings cancel, and a lone layer or chain of such spins never quite orders. So the Monte Carlo's figure is only an estimate: the temperature at which the order spreads across the finite sample that was simulated, or across one of its layers. Whether and where the real crystal orders would depend on its anisotropy and on quantum fluctuations, which are left out.", "The remaining notes are on the crystal's structure and ground state.", "Without a U, the gap in r²SCAN of a compound with moments on an open d shell can be several times too narrow."]}, "run_times": {"this_property": ["r²SCAN single point (8 atoms, 100 k-points, spin-polarised, light settings): 22 s on 4 vCPUs (AMD EPYC).", "r²SCAN single point with exchange couplings (8 atoms, 216 k-points, spin-polarised): 61 s on 16 vCPUs (AMD EPYC).", "UppASD, classical Heisenberg Monte Carlo temperature scan with the model's ground state (2 spins and 142 couplings per cell, supercells of some thousands of spins): 41 s on 16 vCPUs (AMD EPYC).", "Together these used 29 vCPU-minutes."]}}